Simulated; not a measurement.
{"formula": "Hf2TaNbGe2", "space_group": "Immm", "property": "plasma frequency and Fermi velocity", "method": {"name": "r²SCAN", "program": "The DFT code and BoltzTraP2 26.3.1", "known_error": "In our tests on 28 metals, its plasma frequencies missed the measured ones by 13% in the median and were mostly too high, most of all in the magnets Fe and FeSn, at 1.7 and 2.6 times the measured."}, "notes": ["BoltzTraP2 interpolated the bands from 322 irreducible k-points. The sums over the Fermi surface are at 300 K, without spin–orbit coupling. The plasma frequency is Drude's, unscreened. All electrons are taken to have one mean free path λ, which isn't calculated. Correlations that make electrons heavier are left out."], "structure": {"cell": {"a": 3.825, "b": 3.879, "c": 14.748}, "sites": [["Hf", "4i", 0, 0, 0.3235], ["Ta", "2b", 0, 0.5, 0.5], ["Nb", "2d", 0.5, 0, 0.5], ["Ge", "4i", 0, 0, 0.136]], "relaxed_in": "r²SCAN", "starting_structure": "a calculated one from the Open Quantum Materials Database"}, "values": {"plasma_frequency_eV": 4.43, "rms_fermi_velocity_1e5_m_per_s": 6.21, "resistivity_times_mean_free_path_1e-16_ohm_m2": 16.4, "lowest_plasma_frequency_eV": 3.85, "highest_plasma_frequency_eV": 4.76, "resistivity_times_mean_free_path_along_best_axis_1e-16_ohm_m2": 15.0, "resistivity_times_mean_free_path_along_worst_axis_1e-16_ohm_m2": 19.1}, "ground_state": {"method": "r²SCAN", "program": "dft", "energy_above_hull_meV_per_atom": 8, "magnetic_order": "none"}, "notes_on_the_results": {"notes": ["The plasma frequency is 4.76 eV along b, 4.62 along a and 3.85 along c, with a root mean square of 4.43. On their own k-mesh, these sums have 0.36 states per eV and atom at the Fermi level.", "The resistivity times λ is 15.0 × 10⁻¹⁶ Ω m² along b, 15.7 along a and 19.1 along c, with a harmonic mean of 16.4."]}, "run_times": {"this_property": ["r²SCAN single point with band energies (6 atoms, 392 k-points, bands at 130 k-points): 16 s on 4 vCPUs (AMD EPYC).", "r²SCAN single point with band energies, 2 runs (6 atoms, 392 k-points): 10 s (bands at 322 k-points) and 12 s (bands at 320 k-points) on 16 vCPUs (AMD EPYC).", "BoltzTraP2, band interpolation and Boltzmann transport, 2 runs (6 atoms, 4 bands): 5 s (130 irreducible k-points) and 5 s (322 irreducible k-points) on 4 vCPUs (Intel Xeon).", "Together these used 7.6 vCPU-minutes."]}}